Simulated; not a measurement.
{"material": "amorphous Hf₈₀Si₂₀ oxynitride with 48% N", "family": "amorphous high-κ oxides", "design": {"base": "Hf", "second": "Si", "second_percent": 20, "third": null, "third_percent": 0, "fourth": null, "fourth_percent": 0, "nitrogen": 48}, "nominal_atomic_percent": {"Hf": 30.62, "N": 29.63, "O": 32.1, "Si": 7.65}, "method": "One cell of this glass, which learned potentials quenched from the melt and DFT then relaxed. One cell's values scatter about the glass's. Springs kept the hot anions from pairing. So fast a quench leaves more disorder than a real glass has, and the composition may really crystallise or unmix. VASP then calculated the cells in r²SCAN+rVV10 at one k-point, without spin. A cell counts as relaxed if no force is over 0.15 eV/Å. A learned potential proposes how the ions follow a strain or a field, and directions in which it slides are pinned. That can leave one cell's modulus a fifth too high. The moduli are Voigt's averages, an upper bound. Neighbours are counted within 1.32 times the cation's usual distance to its three nearest anions, and their means are over the cations. The mean bond length averages each kind of bond's median. The formation energy is from the elements' crystals and molecules, whose runs had their own cutoff and k-meshes, with no correction. The electrons' responses are plain r²SCAN's. The spectrum is of independent electrons on a finer mesh, with the empty bands raised by HSE06's shift. Tauc's line is fitted where α is 30,000 to 200,000 per cm, and no gap is given where it ends well below the cells' lowest transitions. The index is at 633 nm, from ε∞ in a finite field, with that spectrum's dispersion.", "check_against_measurements": {"summary": "Against measurements on dense films and bulk glasses of oxides and oxynitrides, this method's mean error, and its root-mean-square error in a change, were: density 1% low and 5% (45 cases); Young's modulus 18% low and 21% (29 cases); index 1% high and 3% (34 cases); dielectric constant κ 3% low and 37% (76 cases); Tauc gap 13% low and 23% (31 cases, and 1 with no value). Over amorphous materials of all sorts, they were 1% high and 2% for 50 bond lengths, and 1% high and 13% for 53 coordination numbers. No formation energy or thermal conductivity was compared.", "properties": {"density": {"bar": "met", "least_change_taken_as_resolved": "12%"}, "Young's modulus": {"bar": "missed, with an error in a change of 21% (23% among films), against a bar of 11% and 64% for predicting no change", "least_change_taken_as_resolved": "26%"}, "refractive index": {"bar": "missed, with an error in a change of 4.1% among films, against a bar of 3.5% and 19% for predicting no change", "least_change_taken_as_resolved": "7%"}, "dielectric constant κ": {"bar": "missed, with an error in a change of 37% (45% among films), against a bar of 15% and 90% for predicting no change", "least_change_taken_as_resolved": "57%"}, "Tauc gap": {"bar": "missed, with an error in a change of 23%, against a bar of 9% and 39% for predicting no change", "least_change_taken_as_resolved": "26%"}, "mean bond length": {"bar": "missed, with an error in a change of 2.7% among films, against a bar of 2% and 22% for predicting no change", "least_change_taken_as_resolved": "4%"}, "mean coordination number": {"bar": "missed, with an error in a change of 13% (15% among films), against a bar of 10% and 69% for predicting no change", "least_change_taken_as_resolved": "17%"}}}, "atoms_in_the_cell": {"Hf": 31, "N": 30, "O": 33, "Si": 8}, "density_g_per_cm3": 8.235, "youngs_modulus_gpa": 134.825, "mean_coordination": 5.385, "mean_bond_length_angstrom": 2.049, "formation_energy_ev_per_atom": -2.533, "static_dielectric_constant": 19.43, "refractive_index": 2.266, "tauc_gap_ev": 3.739, "bulk_modulus_gpa": 118.198, "shear_modulus_gpa": 51.464, "electronic_dielectric_constant": 4.875, "hse06_gap_between_levels_at_gamma_ev": 3.38, "failures": [], "structure_from_the_learned_potential": {"cubic_cell_side_angstrom": 11.051, "positions_angstrom": {"Hf": [[6.233, 11.025, 5.455], [3.708, 5.887, 3.406], [1.8, 1.226, 7.663], [10.955, 2.414, 10.27], [9.306, 1.106, 6.001], [0.525, 3.948, 5.567], [8.78, 8.875, 4.794], [0.128, 5.788, 8.578], [8.194, 0.736, 3.024], [5.294, 2.13, 3.237], [9.525, 6.524, 1.442], [2.964, 6.094, 7.127], [5.435, 7.67, 8.504], [10.199, 9.517, 7.465], [10.546, 10.524, 1.861], [6.332, 6.696, 2.057], [3.803, 9.309, 4.088], [3.837, 3.479, 5.679], [3.404, 6.186, 10.744], [8.404, 3.439, 1.119], [7.509, 5.88, 9.998], [1.874, 9.928, 9.936], [0.601, 10.468, 4.768], [8.099, 9.285, 10.273], [4.513, 9.129, 0.448], [1.712, 8.343, 1.717], [2.741, 0.449, 1.429], [8.971, 3.695, 8.058], [4.777, 0.323, 8.954], [1.015, 7.13, 4.951], [4.908, 3.72, 9.197]], "N": [[9.904, 0.258, 4.058], [1.025, 10.227, 0.651], [9.935, 3.089, 6.254], [3.774, 2.228, 1.864], [0.787, 5.814, 6.667], [1.306, 2.432, 0.877], [5.453, 6.866, 3.944], [5.125, 6.052, 9.678], [3.572, 10.912, 10.698], [8.411, 7.632, 2.804], [3.469, 9.734, 2.119], [7.447, 7.541, 8.66], [0.184, 0.232, 6.66], [2.931, 10.559, 7.926], [2.796, 5.284, 5.221], [2.497, 7.599, 3.515], [4.386, 6.396, 1.453], [0.585, 3.236, 3.556], [7.518, 5.3, 0.976], [8.522, 10.195, 6.42], [10.189, 4.461, 1.526], [8.634, 10.156, 1.234], [7.384, 9.992, 3.644], [6.395, 8.575, 1.187], [7.634, 7.499, 5.811], [0.058, 3.663, 8.755], [7.103, 2.313, 2.232], [2.762, 8.174, 10.872], [8.795, 2.456, 10.313], [10.799, 8.676, 5.476]], "O": [[2.526, 8.128, 6.071], [5.027, 0.118, 3.754], [1.153, 0.671, 2.884], [8.792, 7.455, 10.935], [4.167, 4.406, 7.445], [7.584, 1.395, 4.862], [1.066, 8.825, 8.269], [9.716, 9.803, 9.398], [5.075, 1.959, 5.393], [2.024, 2.64, 6.14], [4.627, 3.98, 3.821], [9.85, 7.42, 7.716], [5.387, 9.334, 9.607], [9.342, 5.301, 9.508], [0.87, 0.869, 9.412], [5.981, 2.006, 9.607], [3.485, 3.999, 10.821], [6.902, 4.216, 8.967], [3.653, 2.056, 8.517], [2.063, 5.826, 9.084], [5.134, 6.769, 6.663], [0.139, 5.738, 3.747], [7.275, 0.014, 9.807], [8.144, 1.765, 7.895], [5.37, 9.044, 5.458], [0.389, 6.976, 1.133], [0.254, 9.118, 2.994], [8.434, 5.342, 7.072], [2.103, 4.733, 1.94], [5.725, 11.026, 7.321], [2.584, 10.524, 4.921], [3.418, 7.903, 8.231], [10.027, 1.605, 1.742]], "Si": [[0.469, 4.628, 2.576], [7.605, 1.542, 9.451], [0.453, 2.078, 2.384], [5.981, 7.469, 5.427], [7.672, 9.099, 2.204], [8.332, 6.939, 7.278], [2.757, 3.343, 1.119], [2.496, 8.997, 7.454]]}}, "structure_relaxed_by_dft": {"cubic_cell_side_angstrom": 11.058, "positions_angstrom": {"Hf": [[6.211, 11.052, 5.459], [3.694, 5.88, 3.407], [1.785, 1.253, 7.687], [10.962, 2.387, 10.293], [9.291, 1.116, 6.006], [0.527, 3.962, 5.547], [8.785, 8.921, 4.797], [0.117, 5.802, 8.568], [8.205, 0.749, 3.002], [5.309, 2.146, 3.255], [9.517, 6.528, 1.422], [2.973, 6.12, 7.144], [5.44, 7.684, 8.499], [10.192, 9.534, 7.505], [10.557, 10.527, 1.828], [6.339, 6.711, 2.067], [3.811, 9.238, 4.095], [3.832, 3.486, 5.684], [3.379, 6.168, 10.761], [8.418, 3.449, 1.117], [7.517, 5.873, 9.991], [1.898, 9.902, 9.941], [0.603, 10.504, 4.772], [7.977, 9.269, 10.263], [4.52, 9.052, 0.472], [1.702, 8.323, 1.728], [2.785, 0.408, 1.45], [8.996, 3.683, 8.066], [4.807, 0.327, 8.991], [0.99, 7.155, 4.978], [4.9, 3.73, 9.189]], "N": [[9.901, 0.27, 4.063], [1.059, 10.234, 0.654], [9.969, 3.079, 6.278], [3.783, 2.215, 1.876], [0.789, 5.802, 6.667], [1.324, 2.423, 0.871], [5.42, 6.91, 3.947], [5.099, 6.062, 9.674], [3.615, 10.855, 10.719], [8.408, 7.634, 2.801], [3.481, 9.681, 2.13], [7.459, 7.538, 8.657], [0.172, 0.245, 6.662], [2.934, 10.596, 7.943], [2.805, 5.303, 5.235], [2.47, 7.595, 3.534], [4.384, 6.49, 1.458], [0.603, 3.229, 3.545], [7.534, 5.313, 0.973], [8.515, 10.205, 6.442], [10.196, 4.466, 1.537], [8.632, 10.172, 1.236], [7.384, 10.005, 3.638], [6.431, 8.57, 1.169], [7.645, 7.506, 5.811], [0.093, 3.653, 8.795], [7.118, 2.352, 2.237], [2.741, 8.155, 10.867], [8.802, 2.476, 10.29], [10.802, 8.718, 5.474]], "O": [[2.537, 8.101, 6.082], [5.029, 0.145, 3.729], [1.149, 0.648, 2.873], [8.777, 7.473, 10.936], [4.163, 4.421, 7.442], [7.582, 1.398, 4.851], [1.066, 8.85, 8.243], [9.638, 9.785, 9.41], [5.077, 1.962, 5.415], [2.021, 2.659, 6.142], [4.612, 3.984, 3.82], [9.862, 7.433, 7.697], [5.513, 9.309, 9.678], [9.353, 5.306, 9.51], [0.863, 0.845, 9.429], [5.98, 2.033, 9.593], [3.493, 3.992, 10.83], [6.9, 4.224, 8.956], [3.656, 2.065, 8.545], [2.051, 5.873, 9.081], [5.133, 6.784, 6.667], [0.165, 5.721, 3.784], [7.253, 0.052, 9.828], [8.138, 1.774, 7.878], [5.395, 9.06, 5.465], [0.397, 6.938, 1.133], [0.224, 9.108, 2.975], [8.475, 5.337, 7.084], [2.127, 4.736, 1.938], [5.716, 11.002, 7.338], [2.592, 10.466, 4.932], [3.439, 7.97, 8.244], [10.038, 1.611, 1.724]], "Si": [[0.471, 4.632, 2.58], [7.607, 1.567, 9.446], [0.471, 2.071, 2.373], [5.991, 7.475, 5.43], [7.691, 9.107, 2.203], [8.34, 6.939, 7.273], [2.77, 3.324, 1.12], [2.509, 9.041, 7.433]]}}, "run_times": ["melt and quench on the learned potential PET-MAD-S 1.6 (with VASP's single points, to correct its pressure), 6 runs (99 to 102 atoms): 3,914 to 8,145 s each on 4 vCPUs (AMD EPYC, Intel Xeon).", "r²SCAN+rVV10 relaxation in VASP, 6 runs (99 to 102 atoms): 316 to 961 s each on 16 vCPUs (AMD EPYC, Intel Xeon).", "r²SCAN response to a field in VASP, 4 runs (99 to 102 atoms): 1,296 to 3,538 s each on 16 vCPUs (AMD EPYC).", "r²SCAN+rVV10 force constants in VASP, 4 runs (99 to 102 atoms): 484 to 771 s each on 16 vCPUs (AMD EPYC, Intel Xeon).", "r²SCAN+rVV10 elastic constants in VASP, 6 runs (99 to 102 atoms): 747 to 1,681 s each on 16 vCPUs (AMD EPYC, Intel Xeon).", "HSE06 levels in VASP, 4 runs (99 to 102 atoms): 194 to 313 s each on 16 vCPUs (AMD EPYC).", "r²SCAN optical spectrum in VASP, 4 runs (99 to 102 atoms): 438 to 813 s each on 16 vCPUs (AMD EPYC, Intel Xeon)."]}